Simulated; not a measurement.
{"formula": "(NH4)2HPO3·H2O", "space_group": "P2_1/c", "property": "electric field gradients and quadrupole couplings", "method": {"name": "r²SCAN+rVV10", "program": "dft", "known_error": "In our tests on 74 crystals, 83 quadrupole couplings of various elements lay typically 10% from the measured ones, and within 25% four times in five, though small ones can be far off."}, "notes": ["The gradients are for atoms at rest. Vzz is the tensor's principal value of largest size. A coupling is the size of eQVzz/h, for the isotope's tabulated quadrupole moment Q (Stone, IAEA, INDC(NDS)-0833, 2021). A site's number counts its element's sites in the structure's order.", "Our tests had no ²H, and no ¹⁴N in a molecule. Where water or a CH₃, NH₃ or NH₄ group turns, a measured coupling is an average, and can be far smaller.", "The remaining notes are on the crystal's structure and ground state.", "In a crystal of molecules, the gap in r²SCAN+rVV10 was typically 35 to 45% narrower than by G₀W₀ in our tests."], "caution": "Some of these results are doubtful; see the notes after them.", "structure": {"cell": {"a": 6.231, "b": 8.081, "c": 12.545, "beta": 99.61}, "sites": [["N", "4e", 0.181, 0.1933, 0.351], ["N", "4e", 0.2244, 0.6836, 0.4035], ["H", "4e", 0.044, 0.1213, 0.3245], ["H", "4e", 0.0671, 0.7212, 0.4082], ["H", "4e", 0.1756, 0.199, 0.8058], ["H", "4e", 0.1898, 0.2187, 0.4329], ["H", "4e", 0.2207, 0.5957, 0.3433], ["H", "4e", 0.2402, 0.56, 0.0512], ["H", "4e", 0.2941, 0.6359, 0.4778], ["H", "4e", 0.3152, 0.0726, 0.0999], ["H", "4e", 0.3127, 0.1197, 0.3413], ["H", "4e", 0.3157, 0.7173, 0.8825], ["H", "4e", 0.3976, 0.5617, 0.6859], ["P", "4e", 0.2869, 0.0661, 0.6301], ["O", "4e", 0.1579, 0.0225, 0.7197], ["O", "4e", 0.207, 0.2276, 0.5734], ["O", "4e", 0.3652, 0.5426, 0.6078], ["O", "4e", 0.4676, 0.5633, 0.8317]], "relaxed_in": "r²SCAN+rVV10", "starting_structure": "a calculated one from the Materials Project"}, "values": {"sites": {"N1": {"Vzz_1e21_V_per_m2": 0.188, "asymmetry": 0.75, "Vzz_axis": "at 30° to the line to its nearest atom, an H", "isotope": "14N", "quadrupole_coupling_size_MHz": 0.093, "highest_NQR_line_MHz": 0.087}, "N2": {"Vzz_1e21_V_per_m2": -0.25, "asymmetry": 0.46, "Vzz_axis": "towards a neighbouring H", "isotope": "14N", "quadrupole_coupling_size_MHz": 0.125, "highest_NQR_line_MHz": 0.108}, "H1": {"Vzz_1e21_V_per_m2": 2.44, "asymmetry": 0.03, "isotope": "2H", "quadrupole_coupling_size_MHz": 0.169, "highest_NQR_line_MHz": 0.128}, "H2": {"Vzz_1e21_V_per_m2": 2.55, "asymmetry": 0.01, "isotope": "2H", "quadrupole_coupling_size_MHz": 0.176, "highest_NQR_line_MHz": 0.133}, "H3": {"Vzz_1e21_V_per_m2": 2.56, "asymmetry": 0.02, "isotope": "2H", "quadrupole_coupling_size_MHz": 0.177, "highest_NQR_line_MHz": 0.134}, "H4": {"Vzz_1e21_V_per_m2": 2.46, "asymmetry": 0.02, "isotope": "2H", "quadrupole_coupling_size_MHz": 0.17, "highest_NQR_line_MHz": 0.128}, "H5": {"Vzz_1e21_V_per_m2": 2.67, "asymmetry": 0.01, "isotope": "2H", "quadrupole_coupling_size_MHz": 0.185, "highest_NQR_line_MHz": 0.139}, "H6": {"Vzz_1e21_V_per_m2": 1.66, "asymmetry": 0.0, "isotope": "2H", "quadrupole_coupling_size_MHz": 0.115, "highest_NQR_line_MHz": 0.086}, "H7": {"Vzz_1e21_V_per_m2": 2.61, "asymmetry": 0.03, "isotope": "2H", "quadrupole_coupling_size_MHz": 0.18, "highest_NQR_line_MHz": 0.136}, "H8": {"Vzz_1e21_V_per_m2": 3.39, "asymmetry": 0.14, "isotope": "2H", "quadrupole_coupling_size_MHz": 0.235, "highest_NQR_line_MHz": 0.184}, "H9": {"Vzz_1e21_V_per_m2": 2.6, "asymmetry": 0.02, "isotope": "2H", "quadrupole_coupling_size_MHz": 0.18, "highest_NQR_line_MHz": 0.136}, "H10": {"Vzz_1e21_V_per_m2": 2.42, "asymmetry": 0.0, "isotope": "2H", "quadrupole_coupling_size_MHz": 0.167, "highest_NQR_line_MHz": 0.125}, "H11": {"Vzz_1e21_V_per_m2": 3.51, "asymmetry": 0.13, "isotope": "2H", "quadrupole_coupling_size_MHz": 0.243, "highest_NQR_line_MHz": 0.19}, "P": {"Vzz_1e21_V_per_m2": 0.44, "asymmetry": 0.86}, "O1": {"Vzz_1e21_V_per_m2": 7.27, "asymmetry": 0.4, "isotope": "17O", "quadrupole_coupling_size_MHz": 4.5, "highest_NQR_line_MHz": 1.31}, "O2": {"Vzz_1e21_V_per_m2": 7.27, "asymmetry": 0.2, "isotope": "17O", "quadrupole_coupling_size_MHz": 4.5, "highest_NQR_line_MHz": 1.34}, "O3": {"Vzz_1e21_V_per_m2": -13.6, "asymmetry": 0.78, "isotope": "17O", "quadrupole_coupling_size_MHz": 8.42, "highest_NQR_line_MHz": 2.31}, "O4": {"Vzz_1e21_V_per_m2": 7.05, "asymmetry": 0.15, "isotope": "17O", "quadrupole_coupling_size_MHz": 4.37, "highest_NQR_line_MHz": 1.3}}}, "ground_state": {"method": "r²SCAN+rVV10", "program": "dft", "energy_above_hull_meV_per_atom": 16, "magnetic_order": "none"}, "notes_on_the_results": {"notes": ["By Löwdin's projections, N1's p orbital along the axis of Vzz holds 1.42 electrons, and the two across it 1.43 each on average; N2's p orbital along the axis of Vzz holds 1.43 electrons, and the two across it 1.42 each on average. These counts move charge from anions to cations, so they compare only between sites with like neighbours, and to about 0.03 electron. In our tests an imbalance of under 0.2 electron followed the gradient poorly.", "Where the asymmetry is near 1, Vzz's sign and axis say little."]}, "run_times": {"this_property": ["r²SCAN+rVV10 single point with electric field gradients (72 atoms, 72 k-points): 22 s on 16 vCPUs (AMD EPYC).", "r²SCAN+rVV10 single point (72 atoms, 72 k-points): 36 s on 16 vCPUs (Intel Xeon).", "Together these used 15 vCPU-minutes."]}}